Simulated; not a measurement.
{"formula": "C2H6CuISe", "space_group": "P2_1/c", "property": "one free layer's structure and bands, and the energy to peel it off the crystal", "method": {"name": "r²SCAN+rVV10, with HSE06 for the gap that is marked so", "program": "dft", "known_error": "In our tests its exfoliation energies lay within the wide scatter of measurements for three crystals and 35% under the one measurement for a fourth, the gaps of 11 monolayers were on average a fifth narrower than tunnelling spectra give on a substrate (which itself narrows them), and the ionisation energies of three dichalcogenides were within 0.15 eV of the usual values on a substrate, so that with the narrow gaps their affinities came out 0.4 to 0.6 eV too large, while wide-gap BN's ionisation energy was 1.5 eV too small. Those tests were all without HSE06."}, "notes": ["The layer's other figures leave out spin–orbit coupling.", "The shortest contact between the crystal's layers is H–H.", "The layer was relaxed with about 14 Å of vacuum between its images, keeping its symmetry, and wasn't tested for distortions or unstable vibrations. Its cell is converged to about 0.3% by its stress, with any steps made between relaxations in fixed cells.", "The space group and the ground state are the bulk crystal's, as are the sizes of the errors in the later notes, though their warnings about the method hold for the layer too.", "The remaining notes are on the crystal's structure and ground state.", "r²SCAN binds monovalent Cu in halides too weakly against divalent Cu and the metal, by 0.3 to 0.5 eV for each Cu atom in our tests against measurement. So it makes the real CuCl, CuBr and CuI unstable, and halides with less Cu too stable.", "r²SCAN+rVV10 puts Cu's and Ag's filled d levels too high, so such a compound's gap is typically 0.6 to 1.1 eV too narrow, and can close."], "caution": "Some of these results are doubtful; see the notes after them.", "values": {"exfoliation_energy_meV_per_Å2": 12.1, "exfoliation_energy_meV_per_atom": 21, "layer_band_gap_eV": 3.04, "layer_gap_is_direct": true, "layer_valence_top_at": "Γ", "layer_conduction_bottom_at": "Γ", "layer_band_gap_hse06_eV": 4.07, "layer_band_gap_with_spin_orbit_eV": 2.99, "layer_ionisation_energy_eV": 4.64, "layer_electron_affinity_eV": 1.6, "layer_magnetic_order": "none", "layer_thickness_between_outermost_nuclei_Å": 6.3, "layer_strain_when_freed_percent": {"least": 0.1, "greatest": 1.0}, "layer_spacing_in_the_crystal_Å": 7.59, "shortest_contact_between_layers_Å": 2.63}, "structure": {"free_layer": {"layer_group_in_its_standard_setting": "p2_1/b11", "cell": {"a": 7.029, "b": 10.993, "gamma": 90.0}, "columns": ["element", "x", "y", "height_Å"], "atoms": [["Cu", 0.0412, 0.3841, -0.016], ["Cu", 0.4588, 0.8841, -0.016], ["Cu", 0.5412, 0.1159, 0.016], ["Cu", 0.9588, 0.6159, 0.016], ["C", 0.6343, 0.6911, -2.611], ["C", 0.8657, 0.1911, -2.611], ["C", 0.6161, 0.375, -1.574], ["C", 0.8839, 0.875, -1.574], ["C", 0.1161, 0.125, 1.574], ["C", 0.3839, 0.625, 1.574], ["C", 0.1343, 0.8089, 2.611], ["C", 0.3657, 0.3089, 2.611], ["H", 0.5758, 0.7685, -3.149], ["H", 0.9242, 0.2686, -3.149], ["H", 0.7423, 0.1523, -3.111], ["H", 0.7577, 0.6523, -3.111], ["H", 0.5243, 0.6232, -2.446], ["H", 0.9757, 0.1232, -2.446], ["H", 0.6997, 0.4319, -2.243], ["H", 0.8003, 0.9319, -2.243], ["H", 0.0017, 0.8306, -2.083], ["H", 0.4983, 0.3306, -2.083], ["H", 0.5649, 0.4278, -0.728], ["H", 0.9351, 0.9278, -0.728], ["H", 0.0649, 0.0722, 0.728], ["H", 0.4351, 0.5722, 0.728], ["H", 0.5017, 0.6694, 2.083], ["H", 0.9983, 0.1694, 2.083], ["H", 0.1997, 0.0681, 2.243], ["H", 0.3003, 0.5681, 2.243], ["H", 0.0243, 0.8768, 2.446], ["H", 0.4757, 0.3768, 2.446], ["H", 0.2423, 0.3477, 3.111], ["H", 0.2577, 0.8477, 3.111], ["H", 0.0758, 0.7315, 3.149], ["H", 0.4242, 0.2314, 3.149], ["Se", 0.7148, 0.7505, -0.862], ["Se", 0.7852, 0.2505, -0.862], ["Se", 0.2148, 0.7495, 0.862], ["Se", 0.2852, 0.2495, 0.862], ["I", 0.1313, 0.5189, -2.041], ["I", 0.3687, 0.0189, -2.041], ["I", 0.6313, 0.9811, 2.041], ["I", 0.8687, 0.4811, 2.041]], "relaxed_in": "r²SCAN+rVV10"}, "bulk_crystal": {"cell": {"a": 7.594, "b": 7.024, "c": 10.885, "beta": 91.45}, "sites": [["Cu", "4e", 0.0037, 0.0457, 0.3814], ["C", "4e", 0.212, 0.6233, 0.381], ["C", "4e", 0.3543, 0.638, 0.6958], ["H", "4e", 0.1003, 0.5787, 0.4345], ["H", "4e", 0.2741, 0.5012, 0.3384], ["H", "4e", 0.3049, 0.7058, 0.4371], ["H", "4e", 0.337, 0.5271, 0.6268], ["H", "4e", 0.4171, 0.7363, 0.1581], ["H", "4e", 0.4266, 0.5834, 0.7761], ["Se", "4e", 0.1208, 0.7095, 0.7514], ["I", "4e", 0.2606, 0.1426, 0.5281]], "relaxed_in": "r²SCAN+rVV10", "starting_structure": "a calculated one from the Materials Project"}}, "ground_state": {"method": "r²SCAN+rVV10", "program": "dft", "energy_above_hull_meV_per_atom": 60, "magnetic_order": "none"}, "notes_on_the_results": {"notes": ["Where the edges lie is less sure than the gap, since other valleys may come close.", "In HSE06, by the DFT code, at the same positions and without spin–orbit coupling, the layer's gap is 4.07 eV, direct or nearly so. The crystal's gap in HSE06 is 3.79 eV.", "In the DFT code's r²SCAN+rVV10, the layer's gap is 2.99 eV with spin–orbit coupling and 3.04 eV without."]}, "run_times": {"this_property": ["r²SCAN+rVV10 single point, 13 runs (44 atoms): from 11 s (48 k-points) to 19 s (12 k-points, cell with vacuum) on 16 vCPUs (AMD EPYC), summing to 3.4 min.", "r²SCAN+rVV10 relaxation in a fixed cell, 7 runs (44 atoms): from 26 s (48 k-points, 7 steps) to 46 s (48 k-points, 8 steps) on 16 vCPUs (AMD EPYC), summing to 4.3 min.", "r²SCAN+rVV10 single point with band energies, 4 runs (44 atoms, cell with vacuum): from 23 s (8 k-points, bands at 12 k-points) to 51 s (12 k-points, bands at 29 k-points) on 16 vCPUs (AMD EPYC), summing to 2.1 min.", "HSE06 single point with band energies, 2 runs (44 atoms, bands at 1 k-point): 28 s (18 k-points) and 46 s (4 k-points, cell with vacuum) on 32 vCPUs (AMD EPYC).", "r²SCAN+rVV10+SOC single point with band energies (44 atoms, 6 k-points, bands at 11 k-points, cell with vacuum): 69 s on 16 vCPUs (AMD EPYC).", "Together these used 3.6 vCPU-hours."]}}